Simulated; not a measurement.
{"formula": "La3Ru2In3", "space_group": "C2/m", "property": "Bader charges", "method": {"name": "r²SCAN, with Bader's analysis of the density", "program": "our DFT code", "known_error": "In our tests on over 100 crystals, our DFT code's and VASP's mean charges of an element differed by 0.01 e in the median, and by about 0.3 e at most, in perchlorates, where our DFT code's match a calculation with all the electrons."}, "notes": ["Sites are numbered by element in the order of the structure's list, and are given only where an element's atoms differ by 0.05 e or more.", "A Bader charge is not an oxidation state: in a salt it's usually smaller, and in an alloy it also counts how the atoms share the space.", "Our own script averages the atoms' charges, and gives any maximum of the density on a bond between two like atoms of a non-metal or metalloid to those atoms.", "Electrons between the atoms, as in an electride, count as an atom's unless the density has a maximum there."], "values": {"mean_charges_e": {"La": 1.22, "Ru": -1.06, "In": -0.52}, "charges_of_unlike_sites_e": {"La1": 1.32, "La2": 1.17, "In1": -1.07, "In2": -0.24}, "mean_basin_volumes_Å3": {"La": 24.3, "Ru": 22.9, "In": 29.3}}, "structure": {"cell": {"a": 16.627, "b": 4.94, "c": 5.072, "beta": 97.3}, "sites": [["La", "2a", 0, 0, 0], ["La", "4i", 0.1682, 0, 0.5644], ["Ru", "4i", 0.2074, 0, 0.0909], ["In", "2d", 0, 0.5, 0.5], ["In", "4i", 0.3641, 0, 0.9547]], "relaxed_in": "r²SCAN", "starting_structure": "a calculated one, made by putting other elements into a structure from the Materials Project or the Crystallography Open Database and relaxing it with the learned potential PET-OMat"}, "ground_state": {"method": "r²SCAN", "program": "our DFT code", "energy_above_hull_meV_per_atom": 0, "magnetic_order": "none"}, "run_times": {"this_property": ["Our DFT code, r²SCAN single point with Bader charges (8 atoms, 420 k-points): 16 s on 16 vCPUs (AMD EPYC)."]}}